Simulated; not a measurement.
{"material": "amorphous SiO₂/largely crystalline HfO₂ with an oxide layer of 50% Be and 50% Ge", "family": "dipole layers between amorphous silica and largely crystalline hafnia", "design": {"dopant": "Be", "codopant": "Ge", "share": 50}, "added_cations_1e14_per_cm2": {"Be": 3.63, "Ge": 3.63}, "method": "Learned potentials made this structure. NEP89 quenched the two films, and PET-MAD relaxed them, and then, with every mass set to 25 u, melted the middle of the stack at 5000 K, held it at 3200 K for 4.5 ps, cooled it to 1400 K in 9 ps and then to 100 K, and relaxed it. r²SCAN at 500 eV (PAW, Γ point, dipole correction) then relaxed it for up to 12 steps, towards 0.12 eV/Å. Atoms tagged 0 stayed where the potentials put them, and those tagged 2 moved as one body. The undoped stacks' and crystalline oxides' values were calculated beforehand in the DFT code, with the same PAW files. A threshold shift is the vacuum step of a blank, which is the same stack with a layer of HfO₂, less this stack's.", "check_against_measurements": "This method missed its check: for six elements, differences between mean shifts were 0.32 V off, where 0.25 was allowed and predicting no change gives 0.44. That supports a large change's direction, and not its size. The other quantities are unchecked. No measured shift was compared for Be. No measured shift was compared for Ge.", "limits": "There is no silicon channel, gate metal or fixed charge, and the layer was put at the interface by hand. The potentials have no explicit long-range electrostatics. PET-MAD's energies favour large dipoles more than r²SCAN's do, so it probably exaggerates differences between layers. The slab's free faces can set its gap. The melt's height is fixed by an assumed volume for each oxide, which the added thickness mostly repeats.", "note": "This is one small glass. Its step scatters from glass to glass by 0.6 to 1.2 V, depending on the layer, so only the mean of many is a prediction. A state's shares are as the DFT code divides it among the atoms, and another division would give other shares.", "zero_of_the_shifts": "The blank only adds HfO₂ to HfO₂, which should shift nothing, yet its vacuum step lies 0.26 ± 0.05 V from that of the stack with no layer, for an unknown cause. So the zero of these shifts is unsure by about that much, and those from the blank were mostly more negative than the measured ones.", "threshold_shift_of_all_cells_V": {"mean": 0.158, "standard_error": 0.072, "cells": 126, "mean_from_the_stack_with_no_layer": 0.423}, "r2SCAN": {"vacuum_step_hafnia_less_silica_eV": -1.629, "slab_gap_eV": 4.275, "highest_filled_state_shares": {"O": 0.94, "Si": 0.0, "Hf": 0.05, "Be": 0.0, "Ge": 0.01}, "lowest_empty_state_shares": {"O": 0.52, "Si": 0.01, "Hf": 0.26, "Be": 0.01, "Ge": 0.21}, "threshold_shift_V": 0.613, "largest_force_left_eV_per_angstrom": 0.427, "dopants": {"Be": {"effective_coordination_number": 2.94, "oxygen_bond_angstrom": 1.581, "share_of_its_oxygens_on_Si": 0.46, "share_of_its_oxygens_on_Hf": 0.62}, "Ge": {"effective_coordination_number": 4.44, "oxygen_bond_angstrom": 1.809, "share_of_its_oxygens_on_Si": 0.06, "share_of_its_oxygens_on_Hf": 0.88}}, "Si_O_Si_bridges": 40, "oxygens_on_one_Si": 16, "O_O_bonds": 0}, "structure_from_the_learned_potentials": {"cell_angstrom": [10.5, 10.5, 28.0], "elements": "O Si O O O Si Si Si Si O O Si O O O O Si O O O O O O Si O Si O O O O O Si O O O O Si O O Si O O Si O Si Si O O O Si Si Si Si O Si Si O Si O O O Si Si O O O O O O O O O O Hf O O O Hf Hf Hf O O O Hf O O O O Hf Hf Hf Hf O Hf Hf O O O O O Hf Hf O O O Hf Hf Hf O O O O O O O Hf O O O O O O O Hf O O Hf Hf Hf O O Hf O O O O Hf O O O O O O Hf O O Be O Be O O O O O O Ge Ge O Ge Be O O Ge Be", "tags": "10011101111111000001100011010111011110101011100001010001110100000111000122221112212121111111212211222121222122221112111221121212211122112211221211111111111111111111", "positions_angstrom": [[4.235, 0.576, 11.889], [4.524, 10.298, 5.668], [1.972, 4.996, 6.214], [3.215, 0.087, 9.511], [4.63, 7.62, 15.21], [5.142, 5.303, 11.831], [3.104, 3.962, 6.785], [1.986, 2.834, 18.34], [5.311, 10.156, 12.672], [0.745, 8.197, 10.323], [9.571, 6.004, 14.095], [1.898, 8.173, 11.445], [1.988, 1.904, 11.014], [7.116, 2.1, 10.902], [4.598, 0.019, 7.306], [3.506, 0.895, 5.005], [0.924, 6.164, 6.68], [7.426, 4.479, 6.062], [9.435, 8.549, 8.378], [1.918, 8.058, 15.885], [6.742, 10.195, 11.838], [1.912, 10.171, 6.61], [0.801, 6.593, 8.249], [9.848, 1.529, 6.013], [1.512, 7.519, 12.862], [9.245, 4.698, 9.908], [3.828, 8.836, 5.444], [8.22, 2.972, 13.092], [4.62, 3.964, 6.117], [7.986, 7.2, 16.032], [5.784, 6.685, 11.166], [10.326, 7.439, 9.227], [3.237, 8.404, 7.963], [6.009, 4.101, 12.456], [4.281, 5.993, 13.042], [2.521, 10.081, 14.464], [2.865, 0.61, 10.988], [7.57, 10.186, 7.262], [7.961, 4.549, 10.889], [2.565, 8.672, 6.488], [7.911, 0.03, 14.233], [9.697, 3.078, 6.419], [7.349, 3.432, 11.844], [3.289, 7.66, 10.778], [5.123, 7.239, 13.729], [2.15, 1.126, 5.888], [9.974, 0.565, 7.326], [9.91, 5.659, 6.296], [6.497, 2.114, 6.649], [4.731, 4.903, 8.964], [7.138, 0.727, 6.078], [7.84, 0.668, 10.994], [8.919, 4.444, 6.767], [8.658, 4.427, 8.386], [4.135, 9.626, 8.591], [4.796, 7.466, 10.128], [5.242, 8.939, 9.569], [1.205, 3.209, 14.407], [6.092, 4.233, 8.264], [2.005, 9.857, 11.798], [2.488, 2.455, 6.784], [8.942, 10.105, 8.144], [6.124, 3.7, 6.72], [1.508, 7.546, 6.006], [8.492, 1.073, 5.233], [4.868, 6.506, 8.83], [8.434, 0.178, 9.587], [9.468, 6.322, 9.983], [3.309, 4.565, 8.25], [6.03, 0.002, 5.132], [0.724, 1.404, 5.156], [4.455, 4.573, 10.539], [3.669, 2.8, 21.177], [5.419, 3.916, 21.458], [0.172, 5.326, 20.976], [5.412, 5.287, 22.927], [1.657, 6.612, 19.298], [7.052, 10.421, 18.81], [7.353, 5.284, 18.921], [7.172, 1.333, 22.568], [7.169, 0.076, 20.986], [7.423, 3.846, 17.385], [1.918, 0.037, 22.94], [5.433, 3.184, 17.527], [7.166, 8.05, 21.169], [6.901, 10.077, 16.865], [2.06, 9.456, 19.29], [3.678, 6.63, 18.109], [0.883, 6.574, 14.555], [3.798, 0.43, 18.914], [0.213, 5.298, 18.772], [3.638, 0.877, 15.524], [3.657, 5.327, 20.976], [9.161, 2.8, 17.133], [8.922, 3.915, 21.461], [8.915, 5.29, 22.928], [5.484, 1.77, 16.013], [5.56, 4.201, 19.288], [8.924, 0.037, 22.938], [5.419, 0.038, 22.941], [5.416, 9.168, 21.468], [2.155, 8.01, 17.89], [3.666, 0.076, 20.984], [5.609, 1.442, 18.76], [0.171, 2.8, 21.179], [3.662, 6.578, 22.562], [1.919, 3.917, 21.465], [0.065, 10.401, 18.757], [0.17, 0.078, 20.98], [0.165, 8.052, 21.172], [5.423, 2.48, 22.988], [1.911, 7.73, 22.991], [0.107, 8.485, 17.916], [10.08, 8.31, 15.345], [1.607, 4.759, 14.453], [3.67, 1.331, 22.568], [0.302, 6.083, 16.769], [5.325, 9.483, 19.338], [0.238, 10.49, 13.998], [1.922, 2.48, 22.995], [5.417, 7.728, 22.99], [2.483, 2.32, 14.87], [9.019, 1.266, 18.332], [7.164, 6.58, 22.557], [0.615, 3.435, 17.683], [7.162, 5.326, 20.972], [5.167, 6.578, 16.796], [8.917, 9.168, 21.464], [0.171, 1.329, 22.568], [0.553, 2.702, 12.978], [6.45, 6.833, 18.226], [9.327, 1.613, 13.916], [7.173, 2.801, 21.174], [8.912, 7.73, 22.989], [4.942, 4.723, 16.42], [9.101, 4.073, 19.306], [1.915, 9.168, 21.465], [3.664, 8.051, 21.178], [8.535, 8.305, 12.957], [5.316, 0.239, 14.226], [1.916, 5.288, 22.938], [8.92, 2.481, 22.995], [9.048, 6.486, 18.496], [0.165, 6.582, 22.562], [3.382, 2.412, 17.574], [10.369, 2.819, 15.33], [0.804, 2.86, 11.363], [8.803, 9.48, 19.371], [8.228, 9.75, 12.923], [6.615, 6.608, 13.894], [8.137, 1.855, 15.703], [9.03, 0.488, 12.08], [4.954, 8.596, 12.819], [0.724, 0.216, 16.793], [10.435, 3.749, 10.435], [0.886, 9.588, 15.462], [8.266, 7.173, 14.209], [1.73, 1.444, 19.115], [9.517, 7.391, 16.939], [1.573, 10.283, 13.267], [2.227, 4.175, 19.288], [3.522, 10.117, 17.128], [6.802, 0.622, 15.472], [3.052, 5.77, 19.416]]}, "structure_after_r2SCAN": {"cell_angstrom": [10.5, 10.5, 28.0], "elements": "O Si O O O Si Si Si Si O O Si O O O O Si O O O O O O Si O Si O O O O O Si O O O O Si O O Si O O Si O Si Si O O O Si Si Si Si O Si Si O Si O O O Si Si O O O O O O O O O O Hf O O O Hf Hf Hf O O O Hf O O O O Hf Hf Hf Hf O Hf Hf O O O O O Hf Hf O O O Hf Hf Hf O O O O O O O Hf O O O O O O O Hf O O Hf Hf Hf O O Hf O O O O Hf O O O O O O Hf O O Be O Be O O O O O O Ge Ge O Ge Be O O Ge Be", "tags": "10011101111111000001100011010111011110101011100001010001110100000111000122221112212121111111212211222121222122221112111221121212211122112211221211111111111111111111", "positions_angstrom": [[4.368, 0.656, 11.763], [4.524, 10.298, 5.668], [1.972, 4.996, 6.214], [3.223, 0.126, 9.448], [4.67, 7.835, 15.281], [5.22, 5.407, 11.848], [3.104, 3.962, 6.785], [2.44, 2.998, 18.191], [5.426, 10.269, 12.609], [0.804, 8.272, 10.27], [9.698, 6.167, 14.04], [1.971, 8.283, 11.376], [2.133, 2.021, 10.92], [7.17, 2.196, 10.92], [4.598, 0.019, 7.306], [3.506, 0.895, 5.005], [0.924, 6.164, 6.68], [7.426, 4.479, 6.062], [9.435, 8.549, 8.378], [2.112, 8.206, 15.664], [6.872, 10.279, 11.808], [1.912, 10.171, 6.61], [0.801, 6.593, 8.249], [9.848, 1.529, 6.013], [1.598, 7.673, 12.806], [9.296, 4.744, 9.878], [3.828, 8.836, 5.444], [8.323, 3.052, 13.101], [4.62, 3.964, 6.117], [8.247, 7.323, 16.094], [5.864, 6.759, 11.146], [10.36, 7.475, 9.22], [3.237, 8.404, 7.963], [6.117, 4.238, 12.487], [4.431, 6.134, 13.096], [2.751, 10.293, 14.36], [2.971, 0.706, 10.911], [7.57, 10.186, 7.262], [8.052, 4.615, 10.903], [2.565, 8.672, 6.488], [8.106, 0.198, 14.148], [9.697, 3.078, 6.419], [7.434, 3.519, 11.868], [3.355, 7.713, 10.75], [5.164, 7.427, 13.802], [2.15, 1.126, 5.888], [9.974, 0.565, 7.326], [9.91, 5.659, 6.296], [6.497, 2.114, 6.649], [4.737, 4.915, 8.97], [7.138, 0.727, 6.078], [7.933, 0.782, 10.962], [8.919, 4.444, 6.767], [8.658, 4.427, 8.386], [4.135, 9.626, 8.591], [4.858, 7.499, 10.1], [5.282, 8.971, 9.54], [1.462, 3.353, 14.25], [6.092, 4.233, 8.264], [2.119, 9.96, 11.717], [2.488, 2.455, 6.784], [8.942, 10.105, 8.144], [6.124, 3.7, 6.72], [1.508, 7.546, 6.006], [8.492, 1.073, 5.233], [4.9, 6.517, 8.818], [8.461, 0.24, 9.559], [9.51, 6.366, 9.987], [3.309, 4.565, 8.25], [6.03, 0.002, 5.132], [0.724, 1.404, 5.156], [4.501, 4.655, 10.576], [4.196, 3.017, 21.015], [5.946, 4.134, 21.296], [0.699, 5.544, 20.814], [5.94, 5.505, 22.765], [2.253, 6.804, 18.97], [7.57, 10.644, 18.672], [7.842, 5.462, 18.789], [7.699, 1.551, 22.406], [7.697, 0.294, 20.824], [7.882, 4.016, 17.255], [2.445, 0.255, 22.778], [5.88, 3.435, 17.365], [7.694, 8.268, 21.007], [7.227, 10.156, 16.76], [2.595, 9.615, 19.136], [4.34, 7.005, 17.923], [1.04, 6.684, 14.486], [4.312, 0.603, 18.766], [0.763, 5.492, 18.603], [3.923, 1.078, 15.389], [4.184, 5.545, 20.815], [9.61, 2.971, 17.069], [9.45, 4.133, 21.299], [9.443, 5.507, 22.766], [5.829, 1.967, 15.863], [6.041, 4.366, 19.155], [9.452, 0.255, 22.776], [5.947, 0.256, 22.779], [5.944, 9.386, 21.306], [2.828, 8.286, 17.579], [4.193, 0.293, 20.822], [6.108, 1.65, 18.566], [0.699, 3.018, 21.017], [4.19, 6.796, 22.4], [2.447, 4.135, 21.303], [0.578, 10.533, 18.623], [0.698, 0.295, 20.818], [0.692, 8.269, 21.01], [5.95, 2.698, 22.826], [2.439, 7.948, 22.83], [0.657, 8.647, 17.792], [10.216, 8.517, 15.352], [1.81, 4.918, 14.258], [4.198, 1.548, 22.406], [0.529, 6.189, 16.601], [5.832, 9.71, 19.2], [0.43, 10.585, 13.892], [2.449, 2.697, 22.833], [5.944, 7.945, 22.828], [2.781, 2.516, 14.676], [9.475, 1.428, 18.257], [7.691, 6.798, 22.395], [1.1, 3.605, 17.49], [7.689, 5.544, 20.81], [5.974, 6.907, 16.531], [9.444, 9.386, 21.302], [0.698, 1.546, 22.406], [0.735, 2.833, 12.859], [6.896, 7.018, 18.264], [9.555, 1.746, 13.842], [7.7, 3.019, 21.012], [9.44, 7.948, 22.827], [5.564, 5.061, 16.315], [9.628, 4.245, 19.125], [2.442, 9.386, 21.303], [4.192, 8.268, 21.016], [8.576, 8.42, 12.924], [5.484, 0.4, 14.12], [2.443, 5.506, 22.776], [9.448, 2.698, 22.833], [9.538, 6.707, 18.509], [0.692, 6.8, 22.4], [3.827, 2.613, 17.38], [10.669, 2.961, 15.209], [0.942, 2.964, 11.252], [9.298, 9.63, 19.201], [8.349, 9.887, 12.859], [6.688, 6.896, 14.206], [8.528, 1.924, 15.713], [9.164, 0.613, 11.999], [5.06, 8.71, 12.799], [1.11, 0.425, 16.648], [10.517, 3.81, 10.355], [1.111, 9.735, 15.358], [8.448, 7.362, 14.246], [2.223, 1.593, 18.944], [9.896, 7.599, 16.959], [1.778, 10.406, 13.187], [2.662, 4.303, 19.162], [3.921, 10.244, 16.985], [7.117, 0.796, 15.446], [3.712, 6.212, 19.21]]}, "run_times": ["melt and quench of 2 cells with the learned potential PET-MAD, 64 runs (164 atoms): 3,076 to 6,267 s each on 4 vCPUs (AMD EPYC).", "r²SCAN relaxation, 128 runs (164 atoms): 103 to 547 s each on 16 vCPUs (AMD EPYC, Intel Xeon).", "HSE06 single point, 4 runs (164 atoms): 415 to 1,285 s each on 16 vCPUs (AMD EPYC, Intel Xeon)."]}